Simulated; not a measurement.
{"formula": "NbNiCu", "space_group": "Imm2", "property": "Bader charges", "method": {"name": "r²SCAN, with Bader's analysis of the density", "program": "our DFT code", "known_error": "In our tests on over 100 crystals, our DFT code's and VASP's mean charges of an element differed by 0.01 e in the median, and by about 0.3 e at most, in perchlorates, where our DFT code's match a calculation with all the electrons."}, "notes": ["A Bader charge is not an oxidation state: in a salt it's usually smaller, and in an alloy it also counts how the atoms share the space.", "Our own script averages the atoms' charges, and gives any maximum of the density on a bond between two like atoms of a non-metal or metalloid to those atoms.", "Electrons between the atoms, as in an electride, count as an atom's unless the density has a maximum there."], "structure": {"cell": {"a": 2.692, "b": 3.697, "c": 7.96}, "sites": [["Nb", "2a", 0, 0, 0], ["Ni", "2a", 0, 0, 0.3288], ["Cu", "2a", 0, 0, 0.6752]], "relaxed_in": "r²SCAN", "starting_structure": "a calculated one from the Alexandria database"}, "values": {"mean_charges_e": {"Nb": 0.96, "Ni": -0.55, "Cu": -0.41}, "mean_basin_volumes_Å3": {"Nb": 13.7, "Ni": 13.1, "Cu": 12.8}}, "ground_state": {"method": "r²SCAN", "program": "our DFT code", "energy_above_hull_meV_per_atom": 68, "magnetic_order": "none"}, "run_times": {"this_property": ["Our DFT code, r²SCAN single point with Bader charges (3 atoms, 5,184 k-points): 18 s on 4 vCPUs (AMD EPYC)."]}}